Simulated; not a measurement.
{"formula": "Ba3Ga3N5", "space_group": "C2/c", "property": "electronic permittivity and Born charges", "method": {"name": "HSE06 perturbation theory, with the ions held, on the structure from r²SCAN", "program": "dft", "known_error": "In our tests of HSE06 on 19 crystals without moments, the electronic permittivity was typically 2% from the measured one, and at worst 35% too low."}, "notes": ["The indices and the reflectance, at normal incidence, hold well below the gap and above the vibrations, and the polarisability is by Clausius and Mossotti's relation. A single permittivity is a mean over directions, and the single index and the reflectance follow from the mean electronic permittivity. The principal indices are listed lowest first, and the birefringence is their spread.", "Tensors have x along a and y in the plane of a and b, and a Born tensor is that of the atom at its site's listed position, with a row for each direction of the field. An element's sites are numbered in the structure's order.", "The structure's stability wasn't tested in HSE06.", "The remaining notes are on the crystal's structure and ground state.", "The gap in r²SCAN is typically 20 to 30% too narrow, by our tests."], "caution": "The crystal's structure or ground state is in some doubt; see the notes after the results.", "structure": {"cell": {"a": 16.783, "b": 8.334, "c": 11.65, "beta": 109.8}, "sites": [["Ba", "4e", 0, 0.1554, 0.25], ["Ba", "4e", 0, 0.6617, 0.25], ["Ba", "8f", 0.189, 0.4098, 0.3842], ["Ba", "8f", 0.206, 0.1248, 0.8374], ["Ga", "8f", 0.0793, 0.0675, 0.9983], ["Ga", "8f", 0.0796, 0.4356, 0.0568], ["Ga", "8f", 0.0977, 0.2449, 0.5496], ["N", "8f", 0.0302, 0.3987, 0.421], ["N", "8f", 0.0446, 0.0743, 0.617], ["N", "8f", 0.137, 0.2682, 0.0032], ["N", "8f", 0.1514, 0.1032, 0.4612], ["N", "8f", 0.1564, 0.4078, 0.6734]], "relaxed_in": "r²SCAN", "starting_structure": "a measured one from the Crystallography Open Database"}, "values": {"electronic_permittivity": 5.6, "refractive_index": 2.37, "principal_refractive_indices": [2.318, 2.37, 2.41], "birefringence": 0.092, "reflectance_below_the_gap": 0.165, "electronic_polarisability_Å3_per_formula_unit": 27.7, "electronic_permittivity_tensor": [[5.62, 0, -0.01], [0, 5.81, 0], [-0.01, 0, 5.38]], "born_charges_e": [{"site": "Ba1", "mean": 2.75, "tensor": [[1.76, 0, -0.12], [0, 2.81, 0], [-0.12, 0, 3.68]]}, {"site": "Ba2", "mean": 2.76, "tensor": [[2.32, 0, -0.52], [0, 2.61, 0], [-0.49, 0, 3.35]]}, {"site": "Ba3", "mean": 2.85, "tensor": [[3.26, -0.03, 0.18], [0.01, 2.61, -0.45], [0.13, -0.5, 2.69]]}, {"site": "Ba4", "mean": 2.72, "tensor": [[2.98, -0.1, 0.08], [0.02, 2.54, -0.13], [0.07, -0.28, 2.64]]}, {"site": "Ga1", "mean": 2.31, "tensor": [[2.61, 0.07, 0.1], [0.16, 3.0, -0.33], [0.04, -0.19, 1.32]]}, {"site": "Ga2", "mean": 2.16, "tensor": [[2.32, -0.07, 0.23], [-0.16, 2.64, 0.4], [0.23, 0.39, 1.53]]}, {"site": "Ga3", "mean": 2.23, "tensor": [[1.74, -0.07, -0.11], [0.01, 3.08, 0.19], [-0.11, 0.24, 1.88]]}, {"site": "N1", "mean": -3.0, "tensor": [[-3.03, 0.25, -0.12], [0.33, -3.16, -0.05], [-0.07, -0.03, -2.79]]}, {"site": "N2", "mean": -2.93, "tensor": [[-2.95, -0.25, 0.11], [-0.36, -3.03, -0.22], [0.2, -0.16, -2.8]]}, {"site": "N3", "mean": -2.93, "tensor": [[-2.99, -0.01, 0.02], [0.03, -3.6, -0.54], [-0.11, -0.37, -2.19]]}, {"site": "N4", "mean": -3.14, "tensor": [[-3.47, 0.06, 0.12], [0.13, -3.47, -0.3], [0.1, -0.13, -2.48]]}, {"site": "N5", "mean": -3.04, "tensor": [[-2.51, -0.14, -0.29], [-0.15, -3.32, -0.05], [-0.19, -0.01, -3.3]]}]}, "ground_state": {"method": "r²SCAN", "program": "dft", "energy_above_hull_meV_per_atom": 8, "magnetic_order": "none"}, "notes_on_the_results": {"notes": ["The field's k-mesh was a little too coarse. So the response is corrected by two thirds of the change that r²SCAN shows from that mesh to a converged one, since HSE06's electronic permittivity changed by about that share in our tests. Uncorrected, its mean is 5.52.", "The remaining notes are on the crystal's structure and ground state.", "Learned potentials relaxed some other structures of this formula and put them higher, and DFT didn't calculate them, so one may still be lower."]}, "run_times": {"this_property": ["HSE06 single point (44 atoms, 9 k-points): 8.0 min on 16 vCPUs (Intel Xeon).", "HSE06 DFPT permittivity and Born charges with their ground state (44 atoms, 9 k-points): 3.8 h on 16 vCPUs (AMD EPYC).", "r²SCAN DFPT permittivity and Born charges with their ground state (44 atoms, 9 k-points): 3.6 min on 16 vCPUs (AMD EPYC).", "r²SCAN DFPT permittivity and Born charges with their ground state (44 atoms, 30 k-points, 240-point k-mesh for the field's response in a reduced basis): 17 min on 32 vCPUs (AMD EPYC).", "Together these used 74 vCPU-hours."]}}